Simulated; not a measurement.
{"property": "binding energies and charge levels of a defect pair", "host": "wurtzite GaN", "formula": "GaN", "space_group": "P6_3mc", "defect": "F on a site of N next to Mn on a site of Ga", "symbol": "F_N–Mn_Ga", "method": "The defects' values and the gaps are calculated by DFT, and not measured. The main ones are the hybrid HSE06's, with r²SCAN's beside them where those were obtained. The program is the DFT code, a plane-wave PAW code, at 420 eV, with one mean-value k-point in each supercell. In every functional the cell is held at r²SCAN's lattice, and the host's sites and the distances between them are r²SCAN's. At each charge r²SCAN relaxed many starts in the small cell (sites, bonds made or broken, spins and random moves), and the best of those in the main cell. HSE06 then relaxed the best few at the charges that might be stable, with further starts where a carrier might settle on one atom. Charged cells have Kumagai and Oba's correction (Phys. Rev. B 89, 195205), by our own code, with the static permittivity. Band edges are the perfect crystal's in the same functional, a hybrid's from a coarse mesh plus r²SCAN's change to a fine one, and they aren't shifted to the measured gap. As a check of the size, r²SCAN's lowest structures were relaxed again in the large cell. There is no spin–orbit coupling, dispersion term or vibrational energy. Each run's spin is collinear and fixed. Open shells with no net spin were tried only on dangling bonds in a covalent crystal, or where some moments had turned over by themselves. Holes on separate anions were mostly tried only with parallel spins, so their net spin is undecided.", "known_error": "Against 60 measured levels of pairs, most of them in Si and none a deep one in an oxide, this method's HSE06 missed by 0.09 eV on average and by at most 0.42, so close levels or spins may be in the wrong order, and 14 of the 60 came out metastable or at or beyond a band's edge. Against 18 measured binding energies HSE06 missed by 0.21 eV on average and by at most 0.74, nearly always binding too strongly. Other functionals' values weren't checked against measurements. Levels in wide-gap oxides and nitrides are probably less sure, since they move with the share of exact exchange. The large cell moved about 95% of r²SCAN's levels and bindings by 0.09 eV or less, though it tends to move a layered host's further. Searching 61 defects again, with three times the random moves, found a lower state in HSE06 for 5 of them, by 0.2 to 0.5 eV, and at 7 of 183 stable charges.", "definitions": "The two parts are nearest neighbours of their kinds of site, and an interstitial lies beside its partner or on an atom beside it. A binding energy is the separate parts' energy less the pair's, so it's positive where they attract. At a fixed charge the parts share it in the cheapest way that their counted states allow, which may leave a hole (h⁺) or an electron (e⁻) to the crystal. At a given Fermi level each has its own stable charge, and electrons come and go at that level. A neutral defect is the lowest of its neutral state and its charged ones with their carriers given to the crystal, at the band's edge or self-trapped. Each charge has the lowest sites, shape and spin that were found for it, so a level may join states on unlike sites. Levels are thermodynamic. Stable charges, structures and unlabelled values are HSE06's. A level at or just beyond an edge is of a localised state, and may lie inside the real gap, above all where HSE06's is too narrow. Another functional's values are for the same charges, from its own valence band, and may lie outside its own gap. They're left out where no such state was obtained in it, or its lowest isn't counted. A state isn't counted if a carrier has over 30% of its weight spread on the far half of the atoms, so shallow, hydrogen-like levels are missing, and such a donor or acceptor shows as charged across the gap. Nor is one in which the host breaks down at an extreme charge, by joining its anions with more holes than the parts bring or by further atoms leaving their sites, though most that have a milder charge's shape do count, as do most pairs with v_O at +2. Such states weren't searched in full. A state's energy is its cell's less the perfect cell's, with its electrons exchanged at the valence band's top and no reservoir for its atoms. Its nearest atoms are in Å from its middle. An atom's moment is the spin in its share of the cell, which can be a neighbour's dangling bond's. A small v is a vacancy.", "notes_with_values_in_HSE06_unless_they_name_another_method": [], "band_gap_eV": {"HSE06": 3.2, "r2SCAN": 2.35}, "binding_energies": {"at_fixed_charge": [{"reaction": "F_N(+2) + Mn_Ga(0) → F_N–Mn_Ga(+2)", "binding_eV": {"HSE06": 0.55, "r2SCAN": 0.55, "r2SCAN_in_the_large_cell": 0.54}}, {"reaction": "F_N(+2) + Mn_Ga(-1) → F_N–Mn_Ga(+1)", "binding_eV": {"HSE06": 1.45, "r2SCAN": 1.43, "r2SCAN_in_the_large_cell": 1.41}}, {"reaction": "F_N(0) + Mn_Ga(-1) → F_N–Mn_Ga(-1)", "binding_eV": {"HSE06": 0.69, "r2SCAN": 0.71, "r2SCAN_in_the_large_cell": 0.7}}], "by_fermi_level_in_HSE06": [{"fermi_level": "the valence band's top", "reaction": "F_N(+2) + Mn_Ga(+2) + 2 e⁻ → F_N–Mn_Ga(+2)", "binding_eV": {"HSE06": -0.75}}, {"fermi_level": "mid-gap", "reaction": "F_N(+2) + Mn_Ga(0) + e⁻ → F_N–Mn_Ga(+1)", "binding_eV": {"HSE06": 1.45}}, {"fermi_level": "the conduction band's bottom", "reaction": "F_N(0) + Mn_Ga(-1) → F_N–Mn_Ga(-1)", "binding_eV": {"HSE06": 0.69}}], "between_neutral_defects_in_HSE06": {"binding_eV": {"HSE06": 2.02}, "with_their_carriers_in_the_crystal": ["F_N–Mn_Ga(+1)"]}}, "stable_charges_in_HSE06": [2, 1, -1], "charge_transition_levels": [{"transition": "(+2/+1)", "above_valence_band_eV": {"HSE06": 0.7, "r2SCAN": 0.54, "r2SCAN_in_the_large_cell": 0.54}, "below_conduction_band_in_HSE06_eV": 2.5}, {"transition": "(+1/-1)", "above_valence_band_eV": {"HSE06": 3.06, "r2SCAN": 2.45, "r2SCAN_in_the_large_cell": 2.45}, "below_conduction_band_in_HSE06_eV": 0.13}], "levels_of_metastable_charges_between": [{"transition": "(0/-1)", "above_valence_band_eV": {"HSE06": 2.91, "r2SCAN": 2.35}, "below_conduction_band_in_HSE06_eV": 0.29}], "parts_alone": {"F_N": {"stable_charges_in_HSE06": [2, 0], "charge_transition_levels": [{"transition": "(+2/0)", "above_valence_band_eV": {"HSE06": 2.68, "r2SCAN": 2.09, "r2SCAN_in_the_large_cell": 2.09}, "below_conduction_band_in_HSE06_eV": 0.51}], "levels_of_metastable_charges_between": [{"transition": "(+2/+1)", "above_valence_band_eV": {"HSE06": 2.89, "r2SCAN": 2.27, "r2SCAN_in_the_large_cell": 2.28}, "below_conduction_band_in_HSE06_eV": 0.31}, {"transition": "(+1/0)", "above_valence_band_eV": {"HSE06": 2.48, "r2SCAN": 1.91, "r2SCAN_in_the_large_cell": 1.91}, "below_conduction_band_in_HSE06_eV": 0.72}]}, "Mn_Ga": {"stable_charges_in_HSE06": [2, 1, 0, -1], "charge_transition_levels": [{"transition": "(+2/+1)", "above_valence_band_eV": {"HSE06": 0.44, "r2SCAN": 0.38, "r2SCAN_in_the_large_cell": 0.4}, "below_conduction_band_in_HSE06_eV": 2.76}, {"transition": "(+1/0)", "above_valence_band_eV": {"HSE06": 0.86, "r2SCAN": 0.81, "r2SCAN_in_the_large_cell": 0.8}, "below_conduction_band_in_HSE06_eV": 2.34}, {"transition": "(0/-1)", "above_valence_band_eV": {"HSE06": 1.6, "r2SCAN": 1.42, "r2SCAN_in_the_large_cell": 1.41}, "below_conduction_band_in_HSE06_eV": 1.6}]}}, "states": [{"method": "HSE06", "charge": 3, "stable_for_fermi_levels_eV": null, "net_spin_μB": 3, "structure": "One F lies on a 4-fold site of N, with 3 Ga at 2.18 to 2.28 Å and 1 Mn at 2.23 Å. One Mn lies on a 4-fold site of Ga, with 3 N at 1.81 to 1.82 Å and 1 F at 2.23 Å. Those two atoms are 2.23 Å apart. Its largest moments, in μB, are 3.20 on Mn, -0.10 on N and -0.10 on N.", "energy_eV": {"HSE06": -539.476}, "of_which_Kumagai_Oba_correction_eV": 1.486}, {"method": "HSE06", "charge": 2, "stable_for_fermi_levels_eV": [0.0, 0.7], "net_spin_μB": 4, "structure": "One F lies on a 4-fold site of N, with 3 Ga at 2.17 to 2.22 Å and 1 Mn at 2.29 Å. One Mn lies on a 4-fold site of Ga, with 3 N at 1.90 to 1.91 Å and 1 F at 2.29 Å. Those two atoms are 2.29 Å apart. Its largest moments, in μB, are 3.84 on Mn.", "energy_eV": {"HSE06": -539.618}, "of_which_Kumagai_Oba_correction_eV": 0.676, "nearest_atoms": ["F -0.95 -0.55 -0.34", "Mn 0.95 0.55 0.34", "N 0.71 2.33 -0.27", "N 2.38 -0.56 -0.27", "N 0.76 0.44 2.24", "Ga -0.86 -2.58 0.41", "Ga -2.67 0.55 0.41", "Ga -0.87 -0.50 -2.55"], "next_state_found": {"method": "HSE06", "higher_by_eV": {"HSE06": 0.05}, "net_spin_μB": 4, "structure": "One F lies on a 4-fold site of N, with 3 Ga at 2.16 to 2.17 Å and 1 Mn at 2.38 Å. One Mn lies 0.32 Å from a 4-fold site of Ga, with 3 N at 1.90 to 1.91 Å and 1 F at 2.38 Å. Those two atoms are 2.38 Å apart. Its largest moments, in μB, are 3.85 on Mn."}}, {"method": "HSE06", "charge": 1, "stable_for_fermi_levels_eV": [0.7, 3.06], "net_spin_μB": 5, "structure": "One F lies on a 4-fold site of N, with 3 Ga at 2.14 to 2.22 Å and 1 Mn at 2.29 Å. One Mn lies on a 4-fold site of Ga, with 3 N at 2.02 to 2.03 Å and 1 F at 2.29 Å. Those two atoms are 2.29 Å apart. Its largest moments, in μB, are 4.56 on Mn.", "energy_eV": {"HSE06": -538.919}, "of_which_Kumagai_Oba_correction_eV": 0.181, "nearest_atoms": ["F 0.00 1.08 -0.36", "Mn 0.00 -1.08 0.36", "N -1.70 -1.91 -0.36", "N 1.69 -1.91 -0.36", "N 0.00 -0.94 2.38", "Ga 1.80 1.94 0.41", "Ga -1.80 1.94 0.41", "Ga 0.00 0.89 -2.58"], "next_state_found": {"method": "HSE06", "higher_by_eV": {"HSE06": 0.06}, "net_spin_μB": 5, "structure": "One F lies on a 4-fold site of N, with 3 Ga at 2.15 to 2.16 Å and 1 Mn at 2.33 Å. One Mn lies on a 4-fold site of Ga, with 3 N at 2.02 Å and 1 F at 2.33 Å. Those two atoms are 2.33 Å apart. Its largest moments, in μB, are 4.56 on Mn."}}, {"method": "HSE06", "charge": 0, "stable_for_fermi_levels_eV": null, "net_spin_μB": 4, "structure": "One F lies 0.68 Å from a 4-fold site of N, with 2 Ga at 1.97 Å and 1 Mn at 2.18 Å. One Mn lies on a 4-fold site of Ga, with 3 N at 2.03 to 2.09 Å and 1 F at 2.18 Å. Those two atoms are 2.18 Å apart. Its largest moments, in μB, are 4.46 on Mn and -0.36 on Ga. With opposed moments it may be a broken-symmetry stand-in, in which case the true spin state and the gaps to other spins may differ.", "energy_eV": {"HSE06": -535.703}, "of_which_Kumagai_Oba_correction_eV": 0}, {"method": "HSE06", "charge": -1, "stable_for_fermi_levels_eV": [3.06, 3.2], "net_spin_μB": 5, "structure": "One F lies between the sites, with 2 Ga at 1.88 to 2.13 Å and 1 Mn at 2.09 Å. One Mn lies on a 4-fold site of Ga, with 3 N at 2.04 to 2.09 Å and 1 F at 2.09 Å. A 4-fold site of N is empty, 1.16 Å from the F and 1.99 Å from the Mn. Those two atoms are 2.09 Å apart. Its largest moments, in μB, are 4.53 on Mn.", "energy_eV": {"HSE06": -532.792}, "of_which_Kumagai_Oba_correction_eV": 0.14, "nearest_atoms": ["F 0.52 0.28 -0.69", "Mn -0.27 -1.07 0.69", "Ga -1.63 1.69 0.70", "Ga 1.20 1.74 0.70", "Ga -0.22 0.76 -2.35", "N -0.25 -1.03 2.73", "N -1.92 -2.01 -0.06", "N 1.43 -2.06 -0.02", "N 2.90 0.83 0.04", "N -0.27 -1.12 -2.71", "N 1.38 1.75 -2.69", "Ga 1.34 -1.97 -1.94"], "next_state_found": {"method": "HSE06", "higher_by_eV": {"HSE06": 0.18}, "net_spin_μB": 5, "structure": "One F lies between the sites, with 2 Ga at 1.89 to 2.14 Å, 1 Mn at 2.04 Å and 1 N at 2.45 Å. One Mn lies on a 4-fold site of Ga, with 3 N at 2.01 to 2.08 Å and 1 F at 2.04 Å. A 4-fold site of N is empty, 1.05 Å from the F and 2.16 Å from the Mn. Those two atoms are 2.04 Å apart. Its largest moments, in μB, are 4.54 on Mn."}}], "search": {"charges_tried": [-2, -1, 0, 1, 2, 3, 4], "r2SCAN_relaxations_in_the_small_cell": 417, "r2SCAN_relaxations_in_the_main_cell": 46, "HSE06_relaxations": 16}, "host_crystal": {"lattice": "relaxed in r²SCAN", "primitive_cell_Å": ["3.1830 0.0000 0.0000", "-1.5915 2.7566 0.0000", "0.0000 0.0000 5.1833"], "atoms_Å": ["Ga 0.0000 1.8377 0.0001", "Ga 1.5915 0.9189 2.5917", "N 0.0000 1.8377 1.9530", "N 1.5915 0.9189 4.5447"], "static_permittivity_in_r2SCAN_xx_yy_zz": [9.6, 9.6, 10.6], "supercells": {"small": {"atoms": 72, "nearest_image_Å": 9.9}, "main": {"atoms": 156, "nearest_image_Å": 12.6, "matrix": [[3, -1, 1], [-2, -3, 2], [1, -2, -2]], "k_point": [0.23, 0.27, 0.25]}, "large": {"atoms": 312, "nearest_image_Å": 16.4}}}, "run_times": ["search of many r²SCAN relaxations, four at a time, in the small cell, 10 runs (72 atoms): 642 to 2,180 s each on 16 vCPUs (AMD EPYC).", "r²SCAN relaxation, in the main cell, 53 runs: 49 to 544 s each on 8 vCPUs (AMD EPYC).", "HSE06 band edges, in the primitive cell (4 atoms): 11 s on 32 vCPUs (AMD EPYC).", "r²SCAN band edges, in the primitive cell, 2 runs (4 atoms): 6 to 9 s each on 32 vCPUs (AMD EPYC).", "HSE06 relaxation, in the main cell, 17 runs: 6 to 16 s each on one H100.", "r²SCAN relaxation, in the large cell: 58 s on 32 vCPUs (AMD EPYC).", "r²SCAN relaxation, in the large cell, 4 runs: 9 to 12 s each on one H100."]}